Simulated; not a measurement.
{"formula": "SmYGeI2", "space_group": "P3m1", "property": "relaxed structure and formation energy", "method": {"name": "r²SCAN+rVV10", "program": "our DFT code", "known_error": "On layered crystals in our tests, it missed measured formation enthalpies by 0.08 eV per atom and volumes by 1.9% on average. Its competing phases and elements may have used any of our builds. Put on one zero, their energies agreed within 0.13 meV per atom in nine of ten, but about one magnetic run in fifty ended in another state."}, "notes": ["The values with spin–orbit coupling rest on a further run, with no atom moved. All the others leave it out. In our tests on six compounds, our DFT code and VASP differed by 0.01 eV per atom on average in the coupling's effect on the formation energy.", "The hull is built from a list of measured and predicted phases of these elements, in the same method. Most of those were relaxed by a learned potential and then loosely by DFT, which in a few left the potential's cell as it was.", "A label such as I1 counts that element's sites, in the structure's order.", "Our list of phases has no other structure of this formula, so none was compared.", "Sm is calculated as trivalent, with its 4f electrons held in the core, so their moment and levels are left out. Its PAW file is pslibrary's, regenerated with an added f projector that was set by agreement with VASP.", "With spin–orbit coupling a gap in r²SCAN+rVV10 is usually too narrow, so it needn't be nearer the real one than the gap without.", "Its values with spin–orbit coupling are our DFT code's without it, plus the changes that VASP finds in r²SCAN, since our DFT code can't add it with our PAW files that hold 4f electrons in the core."], "caution": "Some of these results are doubtful; see the notes after them.", "values": {"formation_energy_eV_per_atom": -1.448, "energy_above_hull_meV_per_atom": 3, "band_gap_eV": 0.29, "gap_is_direct": false, "least_direct_gap_eV": 0.65, "density_g_per_cm3": 5.64, "volume_Å3_per_atom": 33.33, "magnetic_order_without_4f_moments": "none", "formation_energy_with_spin_orbit_eV_per_atom": -1.435, "band_gap_with_spin_orbit_eV": 0.18, "least_direct_gap_with_spin_orbit_eV": 0.63, "dimensions_of_bonding": 2, "is_polar": true, "nearest_neighbours_Å": {"Y–Ge": 2.9, "Sm–Ge": 2.93, "Y–I": 3.15, "Sm–I": 3.2}, "neighbours": {"Sm": "3 Ge at 2.93 Å and 3 I at 3.20 Å", "Y": "3 Ge at 2.90 Å and 3 I at 3.15 Å", "Ge": "3 Y at 2.90 Å and 3 Sm at 2.93 Å", "I1": "3 Y at 3.15 Å", "I2": "3 Sm at 3.20 Å"}, "shortest_distances_of_other_pairs_Å": {"Sm–Y": 4.0}, "lowest_mixture_of_other_formulas": [{"formula": "Sm2GeI2", "space_group": "R-3m", "share_of_atoms": 0.5, "formation_energy_eV_per_atom": -1.454, "structure_is_by_analogy": true}, {"formula": "Y2GeI2", "space_group": "R-3m", "share_of_atoms": 0.5, "formation_energy_eV_per_atom": -1.448, "structure_is_from": "the Materials Project"}], "energy_above_that_mixture_meV_per_atom": 3}, "structure": {"cell": {"a": 4.252, "c": 10.648}, "sites": [["Sm", "1a", 0, 0, 0], ["Y", "1b", "1/3", "2/3", 0.2962], ["Ge", "1c", "2/3", "1/3", 0.1506], ["I", "1a", 0, 0, 0.4821], ["I", "1b", "1/3", "2/3", 0.8077]], "relaxed_in": "r²SCAN+rVV10", "before_relaxation": {"source": "a calculated one from the Open Quantum Materials Database", "space_group": "P3m1", "cell": {"a": 4.29, "c": 10.88}, "sites": [["Sm", "1a", 0, 0, 0], ["Y", "1b", "1/3", "2/3", 0.2924], ["Ge", "1c", "2/3", "1/3", 0.1488], ["I", "1a", 0, 0, 0.4747], ["I", "1b", "1/3", "2/3", 0.8111]]}}, "notes_on_the_results": {"notes": ["DFT reaches this structure both by itself and after a learned potential has taken the relaxation's first steps. No distortion of lower symmetry was looked for, except any that an order of spins or orbitals brings, so the crystal may be unstable against one.", "With a gap as narrow as this crystal's, r²SCAN+rVV10 can put the wrong valley lowest, as it does in Ge.", "Through its 3 I, Sm shares corners with 6 Sm (Sm–I–Sm 83°). Through its 3 I, Y shares corners with 6 Y (Y–I–Y 85°). That count leaves out Ge.", "The strongest bonds, judged by their lengths, form layers, and the shortest contact between those is I–I at 4.25 Å.", "The formation energy is relative to rhombohedral Sm, hcp Y (ferromagnetic in r²SCAN+rVV10, unlike the real metal; the moments lower that metal by about 40 meV per Y atom), diamond Ge and solid I₂.", "Holding 4f in the core leaves false steps in formation energy from one lanthanide to the next. The energy above the hull mostly cancels these steps. A frozen 4f shell overstates the lanthanides' contraction. In our r²SCAN tests against measured cells, insulators' volumes were typically 2% too large with Pr or Nd and 1 to 2% too small with Dy to Tm, against 0.5% too large with Y, La or Lu. Sm's empty 4f level may really lie below the conduction band, and narrow the gap. Sm is really divalent in salts such as its diiodide, but is held trivalent here. So this crystal may really lie above a mixture that holds Sm²⁺.", "No moments survive from a start with parallel spins.", "The band gap is indirect, from Γ to M. The least direct gap lies at M.", "In VASP's r²SCAN, the gap with spin–orbit coupling is 0.21 eV, against 0.32 eV without it. Its band edges weren't searched for again with spin–orbit coupling, so its gap with that may be too wide.", "In r²SCAN+rVV10, a gap as narrow as this crystal's is often half the real one, or less."]}, "run_times": {"relaxation_and_ground_state": ["The learned potential PET-OMat, first guess at the structure, which DFT may not use (5 atoms): 14 s on 4 vCPUs (AMD EPYC).", "Our DFT code, r²SCAN+rVV10 single point, 6 runs (5 atoms): from 8 s (72 k-points, light settings) to 22 s (288 k-points) on 4 vCPUs (Intel Xeon), summing to 86 s.", "Our DFT code, r²SCAN+rVV10 relaxation, 5 runs (5 atoms): from 16 s (144 k-points, 2 steps) to 38 s (144 k-points, 8 steps) on 4 vCPUs (Intel Xeon), summing to 2.2 min.", "Our DFT code, r²SCAN+rVV10 single point with band energies, 3 runs (5 atoms, 144 k-points): from 14 s (bands at 15 k-points) to 29 s (bands at 123 k-points) on 4 vCPUs (Intel Xeon), summing to 63 s."]}}